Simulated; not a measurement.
{"formula": "Zr6InSn", "space_group": "P-6m2", "property": "electric field gradients and quadrupole couplings", "method": {"name": "r²SCAN", "program": "dft", "known_error": "In our tests on 74 crystals, 83 quadrupole couplings of various elements lay typically 10% from the measured ones, and within 25% four times in five, though small ones can be far off."}, "notes": ["The gradients are for atoms at rest. Vzz is the tensor's principal value of largest size. A coupling is the size of eQVzz/h, for the isotope's tabulated quadrupole moment Q (Stone, IAEA, INDC(NDS)-0833, 2021). A site's number counts its element's sites in the structure's order.", "Spin–orbit coupling is left out, which can move the gradients at and beside In and Sn. In our tests it moved some heavy elements' by next to nothing, and Bi's in Bi₂Se₃ by over half."], "caution": "Some of these results are doubtful; see the notes after them.", "values": {"sites": {"Zr1": {"Vzz_1e21_V_per_m2": -3.33, "asymmetry": 0.12, "isotope": "91Zr", "quadrupole_coupling_size_MHz": 14.2, "highest_NQR_line_MHz": 4.24}, "Zr2": {"Vzz_1e21_V_per_m2": -3.86, "asymmetry": 0.45, "isotope": "91Zr", "quadrupole_coupling_size_MHz": 16.4, "highest_NQR_line_MHz": 4.75}, "In": {"Vzz_1e21_V_per_m2": 0.85, "asymmetry": 0.0, "Vzz_axis": "along c", "isotope": "115In", "quadrupole_coupling_size_MHz": 15.9, "highest_NQR_line_MHz": 2.65}, "Sn": {"Vzz_1e21_V_per_m2": 0.67, "asymmetry": 0.0}}}, "structure": {"cell": {"a": 6.312, "c": 5.188}, "sites": [["Zr", "3j", 0.4978, 0.5022, 0], ["Zr", "3k", 0.8347, 0.1653, 0.5], ["In", "1a", 0, 0, 0], ["Sn", "1d", "1/3", "2/3", 0.5]], "relaxed_in": "r²SCAN", "starting_structure": "a calculated one from the Alexandria database"}, "ground_state": {"method": "r²SCAN", "program": "dft", "energy_above_hull_meV_per_atom": 23, "magnetic_order": "none"}, "notes_on_the_results": {"notes": ["By Löwdin's projections, In's p orbital along the axis of Vzz holds 0.89 electrons, and the two across it 0.88 each on average. These counts move charge from anions to cations, so they compare only between sites with like neighbours, and to about 0.03 electron. In our tests an imbalance of under 0.2 electron followed the gradient poorly.", "At Zr1, Zr2 and Sn, a coarser mesh of k-points may change the gradient by up to a quarter, or by 0.04 × 10²¹ V/m² where it is small."]}, "run_times": {"this_property": ["r²SCAN single point with electric field gradients (8 atoms, 2,704 k-points): 18 s on 16 vCPUs (AMD EPYC).", "r²SCAN single point with electric field gradients (8 atoms, 1,200 k-points): 33 s on 4 vCPUs (AMD EPYC).", "r²SCAN single point (8 atoms, 640 k-points): 26 s on 4 vCPUs (AMD EPYC).", "Together these used 8.7 vCPU-minutes."]}}